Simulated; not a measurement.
{"step": "AlH(CH3)2* + TiF4* → AlH(CH3)2F* + TiF3*", "face": "γ-TiAl(110)", "about": "Part of a network of reactions for the thermal atomic layer deposition of TiAl on itself. The slab was cut from the crystal at rev-vdW-DF2's lattice (a = 2.808, c = 4.064 Å), and is 8.4 Å thick, with its lowest 57% of atoms held and Al outermost. Its indices are those of the usual four-atom cell, whose a is √2 times that one. In rev-vdW-DF2 it had the lowest surface energy, by only 1 to 3%, of 8 endings of 5 low-index faces that aren't polar, each in its smallest cell, at chemical potentials midway between those of the film's equilibria with its two neighbouring solids. In rev-vdW-DF2's tests of this slab with Cl, CO and an adatom, a finer k-mesh than the energies' moved an energy of adsorption by up to 0.02 eV (1.3%), a wider cell (where the site was the same) by 0.02 eV (1.4%), and more held layers by 0.09 eV (6.0%), where the percentages are of those energies' mean size. The film is taken to be this form of the crystal, though it may grow in another, or be amorphous. The clean slab has no moment in rev-vdW-DF2, but r²SCAN+rVV10 has a magnetic state that is 5 meV an atom lower, which isn't used.", "method": "Plane-wave PAW DFT in our DFT code. rev-vdW-DF2 made the structures and vibrations, from starts that learned potentials proposed, and r²SCAN+rVV10, optB88-vdW and RPBE are single points on those structures. optB88-vdW is close kin to rev-vdW-DF2, so their agreement shows little, and RPBE has no dispersion, so it binds large fragments too weakly. A star marks what is adsorbed. Each fragment is alone in its cell on a clean face, where a film that grows is crowded and rough. Energies are electronic, with no zero-point energy unless they say so. The slab is Al48Ti36, with its lowest 48 atoms held, in a cell of 1.37 nm² by 25 Å, with a dipole correction. Its k-mesh is 2×2 shifted for structures and 3×3 for energies, which are extrapolated from a Gaussian smearing of 0.2 eV. Each energy had a search for lower electronic states. rev-vdW-DF2's also tested for a magnet, and the other methods have spin only where it found one. Wavenumbers are with the slab held still, so by the reduced mass the stretch of a bond to one of its atoms is too low, by up to about half where that atom is much the lighter. Reactants and products are each at their lowest found, and apart, from runs that aren't among those timed here. For a metal complex that any cycle doses, a whole silane, H2, O2, O3 and N2O, that is only among the forms in which it lands from the gas. Atoms count as bonded within 1.22 times the sum of their covalent radii plus 0.1 Å, and hollows of different stacking aren't told apart.", "search": "The learned potential PET-MAD began 18 scans and 40 guesses with the bonds half made, and refined the lowest, which it also tried at 24 other places. Another learned potential climbed from 32 copies of the lowest tops. DFT tried 2 of the lowest paths, and a lower one may exist. Moves between sites and conformers are taken to be faster than the step. One calculator jumped between all these structures, which is the likely cause of any warning on its trajectory's energy.", "known_errors": ["Against 15 barriers of small molecules on Ru, Rh, Ir and NiAl, derived from measurements (three are those of functionals that match molecular beams, one of them RPBE), the mean absolute error was 0.41 eV (46% of the mean size) in rev-vdW-DF2, 0.50 (55%) in r²SCAN+rVV10, 0.35 (39%) in optB88-vdW and 0.16 (18%) in RPBE. On average rev-vdW-DF2 put the 7 from the gas 0.56 eV (77%) too low, the 5 splittings on the surface 0.29 eV (31%) too low and the 3 recombinations 0.28 eV (22%) too high. In rev-vdW-DF2, 29 differences between them of over 0.2 eV (0.87 on average) were 58% off, and 86% had the right sign. So rev-vdW-DF2 missed our pass mark (0.2 eV and 25%, with differences under 50% off and 85% right in sign). RPBE met it. Trends between faces are barely tested. No measured case had a halogen, a precursor or a large ligand, or was on Mo or a silicide.", "In all 26 whole reactions that were checked against tabulated enthalpies (of metal halides, carbonyls and RuO₄), all four methods put the way from the gaseous precursor to the film too far uphill, by a mean 1.6 to 1.9 eV a molecule (47% to 57% of the mean size). Their spread doesn't show this error, and how it's shared among the steps is unknown.", "A random 162 steps were searched again on PET-MAD alone, about three times as hard and from another seed. In rev-vdW-DF2 its top was over 0.1 eV lower (about 14% of a typical barrier) in 24, and that much higher in 11. Only 10 of the lower ones were converged saddles that lead to the products, and those were at most 0.5 eV lower.", "As a test of the program alone, VASP made r²SCAN+rVV10 single points on the same structures for 1099 steps of smaller fragments without spin. Its barriers differed from our DFT code's by a mean 0.004 eV (0.6% of their mean size), and by at most 0.03."], "outcome": "The top is a saddle that was converged on DFT's forces, with a negative curvature along its mode. DFT relaxations from its two sides gave the structures before and after it. Those could stop at 0.05 eV/Å, so either may be a shelf and no true minimum.", "top_above_the_reactants_eV": {"rev-vdW-DF2": 0.75, "r²SCAN+rVV10": 0.92, "optB88-vdW": 0.58, "RPBE": 0.63, "range": "0.34 eV, 47% of their mean size (0.34 eV without RPBE)"}, "reaction_energy_eV": {"rev-vdW-DF2": 0.59, "r²SCAN+rVV10": 0.78, "optB88-vdW": 0.41, "RPBE": 0.19, "range": "0.59 eV, 120% of their mean size (0.37 eV without RPBE)", "signs": "agree"}, "rates": {"about": "By transition-state theory, at kT/h over the highest in free energy of the top and the two sides, with no tunnelling, diffusion or count of equivalent paths. Where two fragments meet, a constant is per site, and is to be multiplied by both coverages. The adsorbate's atoms vibrate harmonically on a rigid slab, with imaginary modes and those under 50 cm⁻¹ raised to that, which understates the entropy of what is loosely bound.", "°C": [200, 300, 400], "forward": {"rev-vdW-DF2_zero_point_change_to_the_top_eV": 0.01, "rev-vdW-DF2_prefactor_over_the_top_at_300_°C_per_s": "2.3e+13", "log10_rate_constant_per_s": {"rev-vdW-DF2": [5.2, 6.7, 7.7], "r²SCAN+rVV10": [3.4, 5.2, 6.4], "optB88-vdW": [7.0, 8.2, 9.0], "RPBE": [6.5, 7.7, 8.6], "range": [3.6, 3.0, 2.6], "range_without_RPBE": [3.6, 3.0, 2.6]}}, "backward": {"rev-vdW-DF2_zero_point_change_to_the_top_eV": -0.02, "rev-vdW-DF2_prefactor_over_the_top_at_300_°C_per_s": "1.0e+12", "log10_rate_constant_per_s": {"rev-vdW-DF2": [10.4, 10.7, 10.9], "r²SCAN+rVV10": [10.6, 10.9, 11.1], "optB88-vdW": [10.4, 10.7, 10.9], "RPBE": [7.4, 8.2, 8.8], "range": [3.2, 2.7, 2.3], "range_without_RPBE": [0.2, 0.2, 0.2]}}}, "in_rev-vdW-DF2": {"apart": {"AlH(CH3)2*": "Al to 2 Al and 2 Ti; C to 1 Al; H to 1 Al and 1 Ti", "TiF4*": "Ti to 4 Al and 1 Ti; F to 1 Al (×4)", "AlH(CH3)2F*": "F to 1 Al; H to 1 Al", "TiF3*": "Ti to 4 Al and 1 Ti; F to 1 Al (×3)"}, "along_the_path": {"before": {"eV_against_the_top_on_the_structures_mesh": -0.46, "parting_Ti11–F15_Å": 1.99, "forming_Al1–F15_Å": 3.06, "bonded": "Al to 2 Al; H to 1 Al; Ti to 4 Al and 1 Ti; F to 1 Al (×4)"}, "top": {"eV_against_the_top_on_the_structures_mesh": 0.0, "parting_Ti11–F15_Å": 2.33, "forming_Al1–F15_Å": 2.03, "bonded": "H to 1 Al; Ti to 4 Al and 1 Ti; F to 1 Al (×4)"}, "after": {"eV_against_the_top_on_the_structures_mesh": -0.05, "parting_Ti11–F15_Å": 3.15, "forming_Al1–F15_Å": 1.85, "bonded": "H to 1 Al; Ti to 4 Al and 1 Ti; F to 1 Al (×4)"}}, "at_the_top": {"bonds_to_the_slab_Å": {"H10–Al(s)": [1.74], "Ti11–Ti(s)": [2.64], "Ti11–Al(s)": [2.81, 2.86, 2.86, 2.87], "F12–Al(s)": [1.91], "F13–Al(s)": [1.87], "F14–Al(s)": [1.87], "F15–Al(s)": [1.93]}, "own_bonds_Å": {"Al1–C2": 1.96, "Al1–C6": 1.96, "Al1–H10": 1.76, "Ti11–F12": 1.98, "Ti11–F13": 1.99, "Ti11–F14": 1.99, "Al1–F15": 2.03, "Ti11–F15": 2.33}, "bader_charge_e": -2.34, "bader_charges_e": {"Al1": 2.27, "C2": -0.71, "C6": -0.71, "Ti11": 1.2, "F12": -0.85, "F13": -0.85, "F14": -0.85, "F15": -0.97}, "work_function_eV": {"clean": 4.29, "with_it": 4.44}, "d_band_centre_of_the_bonded_atoms_when_clean_eV": 1.13, "largest_move_of_a_slab_atom_Å": 0.3, "wavenumbers_cm-1": "66i 42 74 91 102 111 120 135 138 153 154 160 172 201 214 222 250 272 300 313 333 419 442 480 528 546 597 670 678 698 704 787 1179 1184 1393 1397 1399 1408 1541 2925 2930 2994 3000 3001 3009", "structure_Å": "Al1 0.00 0.00 2.74; C2 -0.09 1.72 3.67; H3 -0.23 2.56 2.97; H4 0.82 1.92 4.26; H5 -0.95 1.72 4.36; C6 0.16 -1.82 3.45; H7 0.02 -2.59 2.68; H8 -0.61 -1.99 4.23; H9 1.14 -1.99 3.92; H10 -1.56 -0.03 1.91; Ti11 3.75 1.39 1.42; F12 5.10 0.02 1.90; F13 2.35 2.72 1.87; F14 5.21 2.67 1.87; F15 1.85 0.13 1.92; Al(s) -2.10 -0.01 0.25; Ti(s) 3.77 1.37 -1.22; Al(s) 5.87 -0.06 0.15; Al(s) 1.71 -0.06 0.01; Al(s) 5.88 2.79 0.13; Al(s) 1.75 2.85 0.10"}}, "doubts": ["Some of these results are doubtful; see the notes after them."], "notes_on_the_results": {"doubts": ["TiF3* has a moment, but r²SCAN+rVV10 would make the whole slab a magnet. So that method ran without spin, and its energy includes rev-vdW-DF2's change with spin, of -0.01 eV.", "TiF3* has a moment in RPBE that differs from rev-vdW-DF2's by over 2 μB, so that energy may include the slab's own magnetism."]}, "run_times": ["a search for a fragment's poses with the learned potential PET-MAD (94 atoms): 965 s on 16 vCPUs (AMD EPYC).", "a search for a step's saddles with the learned potential PET-MAD (99 atoms): 3,424 s on 16 vCPUs (Intel Xeon).", "rev-vdW-DF2 search for a saddle and its ends in our DFT code, with the learned potential PET-MAD choosing the steps (99 atoms): 541 s on 16 vCPUs (AMD EPYC).", "rev-vdW-DF2 relaxation of a slab in our DFT code (84 atoms): 24 s on 16 vCPUs (AMD EPYC).", "rev-vdW-DF2 single point on a slab in our DFT code, with a search for lower electronic states, 3 runs (84 to 99 atoms): 22 to 307 s each on 16 vCPUs (AMD EPYC).", "r²SCAN+rVV10 single point on a slab in our DFT code, with a search for lower electronic states, 2 runs (84 to 99 atoms): 85 to 271 s each on 16 vCPUs (AMD EPYC, Intel Xeon).", "optB88-vdW single point on a slab in our DFT code, with a search for lower electronic states, 2 runs (84 to 99 atoms): 35 to 48 s each on 16 vCPUs (AMD EPYC).", "RPBE single point on a slab in our DFT code, with a search for lower electronic states, 2 runs (84 to 99 atoms): 26 to 45 s each on 16 vCPUs (AMD EPYC).", "searches for saddles and their ends with a learned potential, and not DFT (99 atoms): 14 s on one shared H100.", "rev-vdW-DF2 force constants of an adsorbate by finite differences in our DFT code, 3 runs (99 atoms): 392 to 840 s each on 16 vCPUs (AMD EPYC)."]}